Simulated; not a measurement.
{"formula": "SrNi2Sn2O7", "space_group": "I4/mmm", "property": "band gap", "method": {"name": "HSE06, without phonons or spin–orbit coupling, but for the values that name the coupling", "program": "dft", "known_error": "In our tests on 44 magnetic insulators of 3d metals, HSE06 missed the measured gap, mostly an edge of absorption, by 0.7 eV on average, and was usually too wide."}, "notes": ["Whether the gap is direct is judged in the zone of the magnetic cell, which is twice as large as the crystal's primitive cell and folds its bands.", "Excitations within a partly filled d shell can absorb light far below this gap.", "That is with the moments along c, and is only an estimate, since a magnet's band edges may be other states in the two methods.", "The remaining notes are on the crystal's structure and ground state.", "r²SCAN+U can choose the wrong magnetic order, or give one to a crystal that really has none."], "values": {"band_gap_eV": 3.25, "gap_type": "direct", "least_direct_gap_eV": 3.25, "band_gap_with_spin_orbit_eV": 3.25, "sizes_of_the_largest_moments_within_atomic_spheres_μB": {"Ni": 1.69}}, "structure": {"cell": {"a": 4.121, "c": 16.826}, "sites": [["Sr", "2a", 0, 0, 0], ["Ni", "4d", 0, 0.5, 0.25], ["Sn", "4e", 0, 0, 0.3818], ["O", "2b", 0, 0, 0.5], ["O", "4e", 0, 0, 0.2603], ["O", "8g", 0, 0.5, 0.1208]], "relaxed_in": "r²SCAN+U (U = 2.4 eV on Ni)", "starting_structure": "a calculated one from the Alexandria database"}, "ground_state": {"method": "r²SCAN+U", "program": "dft", "energy_above_hull_meV_per_atom": 73, "band_gap_eV": 2.26, "band_gap_with_spin_orbit_eV": 2.26, "magnetic_order": "antiferromagnetic"}, "notes_on_the_results": {"notes": ["Spin–orbit coupling doesn't change the gap in r²SCAN+U on this structure, and so is taken not to change HSE06's."]}, "run_times": {"this_property": ["HSE06 single point with band energies (24 atoms, 24 k-points, bands at 2 k-points, spin-polarised): 50 s on 16 vCPUs (AMD EPYC)."]}}